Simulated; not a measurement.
{"formula": "BaRhIn6", "space_group": "P4/mmm", "property": "orbital make-up of the electronic states", "method": {"name": "r²SCAN, with Löwdin's projections of the states", "program": "our DFT code", "known_error": "In our tests on 61 crystals, our DFT code and VASP agreed within 0.05 eV on a centre and 1 point on a share nine times in ten, but another choice of orbitals often changes a share by 10 to 60% of itself, and typically moves a centre by 0.1 eV, or by 0.3 for an early metal's d and 0.7 for a metal's p."}, "notes": ["Our DFT code projects the states on free atoms' orbitals, made orthogonal by Löwdin's method, and our own script averages over energy, so counts and shares are approximate.", "A shell's centre is the mean energy of the middle 80% of its filled states, over all its element's atoms, and its marks are the means around their 10% and 90% points. Its count includes its share of the bonds, so a formally empty shell has one too.", "Energies are from the Fermi level, and states are counted down to −12 eV, or −17 for Ba 5p, In 5s and In 5p. A shell may have gaps between its marks, so its centre is a mean and needn't be a level. Weight in a distant band can pull a mark far out, and the centre too.", "Densities of states are of both spins, and are converged to about 5%, except beside narrow peaks and in dips. Those at the Fermi level are averaged over about 0.1 eV, so beside a steep edge they take in its tail.", "The rest of the states lies in shells that aren't named, such as most elements' outer s, or in no orbital, as between the atoms. Most metals' empty p shells aren't projected on, so their neighbours' counts and shares take in part of that weight.", "The empty d shell of Ba is projected on for the shares, and not for the counts.", "The d shell of Ba is wide enough to take in part of the neighbours' states, so its weight at the Fermi level can be too high.", "These states are calculated without spin–orbit coupling, which would split Ba 5p and In 5p."], "values": {"filled_shells": {"Ba 5p": {"electrons_per_atom": 5.9, "centre_eV": -13.96, "lower_mark_eV": -14.1, "upper_mark_eV": -13.5}, "Rh 4d": {"electrons_per_atom": 8.5, "centre_eV": -2.02, "lower_mark_eV": -3.6, "upper_mark_eV": -0.9}, "In 5s": {"electrons_per_atom": 1.1, "centre_eV": -5.73, "lower_mark_eV": -8.4, "upper_mark_eV": -2.2}, "In 5p": {"electrons_per_atom": 2.1, "centre_eV": -2.95, "lower_mark_eV": -7.4, "upper_mark_eV": -0.6}}, "states_at_the_fermi_level_per_eV_per_atom": 0.37, "mean_states_per_eV_per_atom_in_ranges_from_the_fermi_level": {"−1.5 to 0 eV": 0.63, "−0.3 to 0 eV": 0.37, "0 to 0.3 eV": 0.35, "0 to 1.5 eV": 0.33}, "shares_at_the_fermi_level_percent": {"In 5p": 60, "Ba 5d": 15, "Rh 4d": 13, "In 5s": 8, "the rest": 4}, "states_at_the_fermi_level_per_eV_per_atom_of_its_element": {"Ba 5d": 0.44, "Rh 4d": 0.38, "In 5s": 0.04, "In 5p": 0.3}}, "structure": {"cell": {"a": 4.727, "c": 9.367}, "sites": [["Ba", "1a", 0, 0, 0], ["Rh", "1b", 0, 0, 0.5], ["In", "2h", 0.5, 0.5, 0.15], ["In", "4i", 0, 0.5, 0.3422]], "relaxed_in": "r²SCAN", "starting_structure": "a calculated one from the Alexandria database"}, "ground_state": {"method": "r²SCAN", "program": "our DFT code", "energy_above_hull_meV_per_atom": 33, "magnetic_order": "none"}, "notes_on_the_results": {"notes": ["Within 1.5 eV of the Fermi level the density of states, per eV and atom and averaged over about 0.1 eV, is highest (1.03) at −1.40 eV. Within 1.5 eV of the Fermi level it is lowest (0.22) at +1.10 eV."]}, "run_times": {"this_property": ["Our DFT code, r²SCAN single point with density of states, 2 runs (8 atoms, 256 k-points, 1,372-point k-mesh for the density of states): 14 to 15 s each on 16 vCPUs (AMD EPYC).", "Of these, the runs added for the analysis of the shells (methods run: r²SCAN) used 3.7 vCPU-minutes.", "Of these, the runs added for the analysis of the Fermi level (methods run: r²SCAN) used 4.0 vCPU-minutes.", "A calculation may also rest on runs that weren't added for it."]}}